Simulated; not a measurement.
{"formula": "Pb2CoWO6", "space_group": "C2/m", "property": "effective masses", "method": {"name": "r²SCAN+U without spin–orbit coupling or phonons, as the bare bands' conductivity masses, averaged over each edge's carriers at 300 K", "program": "The DFT code and BoltzTraP2 26.3.1", "known_error": "We have no test on magnets, whose masses depend strongly on the functional and the U."}, "notes": ["A carrier's mass is the harmonic mean over directions.", "The distance to the next band is the least at one k-point, among the states within 0.1 eV of the edge.", "Spin–orbit coupling on its heavy atoms can change the masses markedly.", "The moments are held in their order, which a real crystal may have lost at 300 K. Another order, even of nearly the same energy, can halve or double a heavy mass.", "These masses can depend strongly on the U, and with the same U two codes differed by a quarter in one of our tests. Real carriers in such a crystal may hop as small polarons, which are left out.", "The remaining notes are on the crystal's structure and ground state.", "In our tests on oxides, the gap in r²SCAN with a U missed measured ones by 0.5 eV on average, and was about as often too wide as too narrow.", "r²SCAN+U can choose the wrong magnetic order, or give one to a crystal that really has none."], "structure": {"cell": {"a": 9.746, "b": 5.647, "c": 5.71, "beta": 125.49}, "sites": [["Pb", "4i", 0.25, 0, 0.7391], ["Co", "2a", 0, 0, 0], ["W", "2d", 0, 0.5, 0.5], ["O", "4i", 0.2623, 0, 0.2042], ["O", "8j", 0.034, 0.2596, 0.2976]], "relaxed_in": "r²SCAN+U (U = 2.3 eV on Co and 3 eV on W)", "starting_structure": "a calculated one from the Materials Project"}, "values": {"electron_mass_mₑ": 1.4, "electron_masses_by_direction_mₑ": {"along b": 0.95, "at 5° from a": 1.6, "at 5° from the normal to the ab plane": 1.9}, "electron_density_of_states_mass_mₑ": 1.3, "effective_density_of_conduction_states_at_300_K_per_cm3": 3.9e+19, "distance_to_the_next_conduction_band_of_its_spin_eV": 0.22, "hole_mass_mₑ": 2.7, "hole_masses_by_direction_mₑ": {"along b": 2.1, "at 11° from c": 2.5, "at 11° from the normal to the bc plane": 4.2}, "hole_density_of_states_mass_mₑ": 3.9, "effective_density_of_valence_states_at_300_K_per_cm3": 2e+20, "distance_to_the_next_valence_band_of_its_spin_eV": 0.13}, "ground_state": {"method": "r²SCAN+U", "program": "dft", "energy_above_hull_meV_per_atom": 19, "magnetic_order": "antiferromagnetic"}, "notes_on_the_results": {"notes": ["The magnetic cell is twice as large as the crystal's primitive cell. That folds the bands, so the next band can be the same one, brought from another wavevector."]}, "run_times": {"this_property": ["r²SCAN+U single point with band energies, 5 runs (20 atoms, 192 k-points, spin-polarised): from 38 s (bands at 191 k-points) to 72 s (bands at 289 k-points) on 16 vCPUs (AMD EPYC), summing to 4.3 min.", "BoltzTraP2, band interpolation and Boltzmann transport (20 atoms, 12 bands, 512 irreducible k-points): 9 s on 4 vCPUs (AMD EPYC).", "Together these used 70 vCPU-minutes."]}}